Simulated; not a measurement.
{"formula": "PdAu2Zn2", "space_group": "R-3m", "property": "Bader charges", "method": {"name": "r²SCAN, with Bader's analysis of the density", "program": "our DFT code", "known_error": "In our tests on over 100 crystals, our DFT code's and VASP's mean charges of an element differed by 0.01 e in the median, and by about 0.3 e at most, in perchlorates, where our DFT code's match a calculation with all the electrons."}, "notes": ["A Bader charge is not an oxidation state: in a salt it's usually smaller, and in an alloy it also counts how the atoms share the space.", "Our own script averages the atoms' charges, and gives any maximum of the density on a bond between two like atoms of a non-metal or metalloid to those atoms.", "Electrons between the atoms, as in an electride, count as an atom's unless the density has a maximum there.", "The values leave out spin–orbit coupling."], "caution": "The crystal's structure or ground state is in some doubt; see the notes after the results.", "values": {"mean_charges_e": {"Pd": -0.25, "Au": -0.46, "Zn": 0.59}, "mean_basin_volumes_Å3": {"Pd": 16.5, "Au": 19.1, "Zn": 11.3}}, "structure": {"cell": {"a": 4.314, "c": 14.378}, "sites": [["Pd", "3a", 0, 0, 0], ["Au", "6c", 0, 0, 0.2126], ["Zn", "6c", 0, 0, 0.3976]], "relaxed_in": "r²SCAN", "starting_structure": "a calculated one from the Alexandria database"}, "ground_state": {"method": "r²SCAN", "program": "our DFT code", "energy_above_hull_meV_per_atom": 16, "magnetic_order": "none"}, "notes_on_the_results": {"notes": ["The remaining notes are on the crystal's structure and ground state.", "The crystal's relaxation began in space group C2/m with 5 atoms in the primitive cell, and ended within 0.03 Å of the higher symmetry of space group R-3m.", "Another structure of this formula, one from our own calculations in space group I4/mmm, lies 15 meV per atom below the crystal."]}, "run_times": {"this_property": ["Our DFT code, r²SCAN single point with Bader charges (5 atoms, 1,152 k-points): 37 s on 4 vCPUs (AMD EPYC)."]}}